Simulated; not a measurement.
{"formula": "MgIr2Zn3Si2", "space_group": "P3m1", "property": "orbital make-up of the electronic states", "method": {"name": "r²SCAN, with Löwdin's projections of the states", "program": "our DFT code", "known_error": "In our tests on 61 crystals, our DFT code and VASP agreed within 0.05 eV on a centre and 1 point on a share nine times in ten, but another choice of orbitals often changes a share by 10 to 60% of itself, and typically moves a centre by 0.1 eV, or by 0.3 for an early metal's d and 0.7 for a metal's p."}, "notes": ["Our DFT code projects the states on free atoms' orbitals, made orthogonal by Löwdin's method, and our own script averages over energy, so counts and shares are approximate.", "A shell's centre is the mean energy of the middle 80% of its filled states, over all its element's atoms, and its marks are the means around their 10% and 90% points. Its count includes its share of the bonds, so a formally empty shell has one too.", "In our tests against measurement (in arXiv:1505.05245 and arXiv:2007.11150), r²SCAN put the d states of Zn and Cd 1.6 to 3.2 eV too high.", "Energies are from the Fermi level, and states are counted down to −12 eV, or −17 for Zn 3d and Si 3p. A shell may have gaps between its marks, so its centre is a mean and needn't be a level. Weight in a distant band can pull a mark far out, and the centre too.", "Densities of states are of both spins, and are converged to about 5%, except beside narrow peaks and in dips. Those at the Fermi level are averaged over about 0.1 eV, so beside a steep edge they take in its tail.", "The rest of the states lies in shells that aren't named, such as most elements' outer s, or in no orbital, as between the atoms. Most metals' empty p shells aren't projected on, so their neighbours' counts and shares take in part of that weight.", "These states are calculated without spin–orbit coupling, which would split Ir 5d."], "structure": {"cell": {"a": 4.075, "c": 8.384}, "sites": [["Mg", "1a", 0, 0, 0], ["Ir", "1a", 0, 0, 0.3288], ["Ir", "1b", "1/3", "2/3", 0.8216], ["Zn", "1a", 0, 0, 0.6454], ["Zn", "1b", "1/3", "2/3", 0.1592], ["Zn", "1b", "1/3", "2/3", 0.5028], ["Si", "1c", "2/3", "1/3", 0.3219], ["Si", "1c", "2/3", "1/3", 0.8159]], "relaxed_in": "r²SCAN", "starting_structure": "a calculated one from the Open Quantum Materials Database"}, "values": {"filled_shells": {"Ir 5d": {"electrons_per_atom": 8.4, "centre_eV": -3.54, "lower_mark_eV": -6.2, "upper_mark_eV": -1.5}, "Zn 3d": {"electrons_per_atom": 10.0, "centre_eV": -7.52, "lower_mark_eV": -7.9, "upper_mark_eV": -6.8}, "Si 3p": {"electrons_per_atom": 3.3, "centre_eV": -4.25, "lower_mark_eV": -7.6, "upper_mark_eV": -0.8}}, "states_at_the_fermi_level_per_eV_per_atom": 0.16, "mean_states_per_eV_per_atom_in_ranges_from_the_fermi_level": {"−1.5 to 0 eV": 0.36, "−0.3 to 0 eV": 0.19, "0 to 0.3 eV": 0.15, "0 to 1.5 eV": 0.14}, "shares_at_the_fermi_level_percent": {"Si 3p": 37, "Ir 5d": 32, "Zn 3d": 1, "the rest": 29}, "states_at_the_fermi_level_per_eV_per_atom_of_its_element": {"Ir 5d": 0.21, "Zn 3d": 0.006, "Si 3p": 0.24}}, "ground_state": {"method": "r²SCAN", "program": "our DFT code", "energy_above_hull_meV_per_atom": 0, "magnetic_order": "none"}, "notes_on_the_results": {"notes": ["Within 1.5 eV of the Fermi level the density of states, per eV and atom and averaged over about 0.1 eV, is highest (0.52) at −0.70 eV. Within 1.5 eV of the Fermi level it is lowest (0.11) at +0.85 eV."]}, "run_times": {"this_property": ["Our DFT code, r²SCAN single point with density of states (8 atoms, 500 k-points, 2,888-point k-mesh for the density of states): 20 s on 16 vCPUs (AMD EPYC)."]}}